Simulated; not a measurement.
{"material": "amorphous SiO₂/largely crystalline HfO₂ with an oxide layer of 75% Ga and 25% C", "family": "dipole layers between amorphous silica and largely crystalline hafnia", "design": {"dopant": "C", "codopant": "Ga", "share": 75}, "added_cations_1e14_per_cm2": {"C": 1.81, "Ga": 5.44}, "method": "Learned potentials made this structure. NEP89 quenched the two films, and PET-MAD relaxed them, and then, with every mass set to 25 u, melted the middle of the stack at 5000 K, held it at 3200 K for 4.5 ps, cooled it to 1400 K in 9 ps and then to 100 K, and relaxed it. r²SCAN at 500 eV (PAW, Γ point, dipole correction) then relaxed it for up to 12 steps, towards 0.12 eV/Å. Atoms tagged 0 stayed where the potentials put them, and those tagged 2 moved as one body. The undoped stacks' and crystalline oxides' values were calculated beforehand in the DFT code, with the same PAW files. A threshold shift is the vacuum step of a blank, which is the same stack with a layer of HfO₂, less this stack's. In trials with C alone, no chain of bonds joined the silica to the hafnia in 12 of 16 cells. The shift of such a cell is that of two separate faces with the oxide between them, and not of a bonded gate stack. About half of the carbon was free CO₂.", "check_against_measurements": "This method missed its check: for six elements, differences between mean shifts were 0.32 V off, where 0.25 was allowed and predicting no change gives 0.44. That supports a large change's direction, and not its size. The other quantities are unchecked. No measured shift was compared for C. No measured shift was compared for Ga.", "limits": "There is no silicon channel, gate metal or fixed charge, and the layer was put at the interface by hand. The potentials have no explicit long-range electrostatics. PET-MAD's energies favour large dipoles more than r²SCAN's do, so it probably exaggerates differences between layers. The slab's free faces can set its gap. The melt's height is fixed by an assumed volume for each oxide, which the added thickness mostly repeats.", "note": "This is one small glass. Its step scatters from glass to glass by 0.6 to 1.2 V, depending on the layer, so only the mean of many is a prediction. A state's shares are as the DFT code divides it among the atoms, and another division would give other shares.", "zero_of_the_shifts": "The blank only adds HfO₂ to HfO₂, which should shift nothing, yet its vacuum step lies 0.26 ± 0.05 V from that of the stack with no layer, for an unknown cause. So the zero of these shifts is unsure by about that much, and those from the blank were mostly more negative than the measured ones.", "threshold_shift_of_all_cells_V": {"mean": 0.051, "standard_error": 0.082, "cells": 126, "mean_from_the_stack_with_no_layer": 0.314}, "r2SCAN": {"vacuum_step_hafnia_less_silica_eV": -1.99, "slab_gap_eV": 3.713, "highest_filled_state_shares": {"Si": 0.02, "O": 0.95, "Hf": 0.0, "Ga": 0.0, "C": 0.03}, "lowest_empty_state_shares": {"Si": 0.0, "O": 0.38, "Hf": 0.62, "Ga": 0.0, "C": 0.0}, "threshold_shift_V": 0.749, "largest_force_left_eV_per_angstrom": 0.099, "dopants": {"C": {"effective_coordination_number": 2.81, "oxygen_bond_angstrom": 1.273, "share_of_its_oxygens_on_Si": 0.33, "share_of_its_oxygens_on_Hf": 0.33}, "Ga": {"effective_coordination_number": 4.23, "oxygen_bond_angstrom": 1.874, "share_of_its_oxygens_on_Si": 0.53, "share_of_its_oxygens_on_Hf": 0.32}}, "Si_O_Si_bridges": 41, "oxygens_on_one_Si": 14, "O_O_bonds": 0}, "structure_from_the_learned_potentials": {"cell_angstrom": [10.5, 10.5, 29.0], "elements": "Si Si O O O O Si Si O Si Si Si O O Si O O O O O Si Si Si O Si Si O O Si Si O Si O O O O O Si Si O O O O O O O O O O O Si O Si O O O Si O O O Si O O O O O O O O Si Si O O O O O Hf Hf Hf O O O Hf O O O O O Hf O Hf O Hf O O O O Hf O O Hf O Hf Hf Hf O O Hf Hf O Hf O O O O O Hf O O O O O Hf Hf Hf O Hf O Hf O O O O O O Hf O O O O O Hf O Hf Ga Ga Ga O O O O O Ga C C O O O O Ga Ga O O O O", "tags": "111011101000100000101010100111110001000011100110010010100101111001100101112111111212122221212121122212221112112222121112212121122211112222221121111111111111111111111", "positions_angstrom": [[1.807, 0.098, 12.251], [7.947, 1.202, 9.174], [2.393, 5.771, 9.534], [2.651, 1.291, 7.215], [0.88, 9.52, 20.052], [8.187, 0.366, 12.726], [5.647, 7.939, 11.23], [8.625, 1.405, 6.105], [2.684, 9.706, 16.724], [2.862, 2.906, 7.145], [1.826, 6.92, 8.498], [10.411, 3.842, 6.056], [5.442, 6.441, 11.846], [6.499, 3.457, 7.379], [7.624, 4.631, 7.423], [4.256, 3.054, 6.224], [7.015, 5.874, 6.599], [8.949, 10.359, 5.683], [5.758, 8.938, 12.5], [7.37, 8.236, 5.557], [9.416, 0.984, 11.892], [3.783, 0.12, 7.252], [3.622, 4.678, 9.732], [3.461, 9.398, 6.221], [5.87, 8.866, 14.133], [7.291, 8.768, 8.763], [8.755, 1.414, 7.748], [7.92, 5.438, 13.616], [7.665, 6.45, 14.855], [6.74, 4.06, 9.884], [9.799, 2.462, 12.443], [4.34, 5.424, 12.521], [2.096, 7.242, 5.352], [6.136, 8.044, 7.873], [7.091, 1.838, 5.619], [2.577, 2.725, 16.446], [9.135, 4.276, 6.968], [0.604, 6.722, 5.839], [6.324, 7.329, 6.41], [3.176, 3.6, 8.604], [2.377, 9.785, 13.504], [0.214, 0.008, 12.081], [6.989, 2.45, 9.625], [7.843, 4.937, 8.986], [9.776, 2.42, 5.473], [6.973, 8.081, 10.243], [1.717, 8.293, 9.347], [1.421, 3.504, 6.638], [3.222, 7.095, 7.675], [7.028, 4.206, 11.468], [3.409, 7.758, 6.197], [8.639, 8.682, 7.804], [6.914, 4.259, 13.056], [4.869, 7.239, 5.688], [4.249, 8.162, 10.434], [10.0, 7.893, 5.574], [8.78, 8.806, 6.156], [2.557, 10.131, 10.936], [7.026, 10.352, 9.011], [5.269, 4.7, 9.499], [1.713, 2.595, 15.109], [5.365, 4.543, 13.539], [8.961, 6.508, 15.896], [5.224, 0.85, 7.028], [3.758, 9.966, 8.713], [2.169, 1.711, 12.393], [3.635, 4.499, 11.366], [0.204, 5.249, 5.219], [0.657, 6.54, 7.457], [3.068, 9.095, 9.858], [5.748, 2.313, 6.507], [9.081, 1.001, 10.299], [3.225, 6.064, 13.438], [3.677, 8.743, 18.473], [7.907, 2.531, 23.776], [4.598, 8.213, 14.858], [7.81, 6.121, 17.808], [4.9, 4.367, 19.684], [5.072, 7.635, 19.662], [8.934, 2.452, 19.693], [8.742, 0.614, 17.867], [2.658, 6.036, 23.77], [10.27, 7.799, 19.602], [10.349, 2.534, 23.719], [3.676, 6.156, 19.604], [7.909, 6.03, 23.771], [2.651, 9.535, 23.773], [10.303, 7.787, 21.762], [9.054, 7.783, 23.349], [1.439, 7.743, 15.159], [6.467, 9.531, 22.248], [0.964, 2.454, 20.124], [9.055, 0.78, 23.351], [8.966, 6.058, 19.521], [7.58, 4.278, 21.959], [5.992, 9.516, 20.106], [8.825, 9.555, 19.993], [3.801, 0.782, 23.349], [5.053, 0.781, 21.764], [7.582, 0.779, 21.963], [5.026, 4.484, 16.424], [5.054, 7.78, 21.762], [3.801, 7.784, 23.346], [3.804, 4.283, 23.35], [10.142, 0.742, 19.641], [3.365, 0.438, 18.451], [6.593, 5.771, 15.892], [1.218, 6.036, 22.243], [7.538, 9.49, 18.525], [6.17, 6.027, 20.24], [6.467, 6.03, 22.248], [7.581, 7.782, 21.961], [5.053, 4.282, 21.766], [10.305, 0.782, 21.763], [8.783, 1.636, 15.429], [10.35, 6.035, 23.716], [2.25, 5.843, 18.202], [6.099, 2.864, 16.659], [3.394, 5.991, 16.44], [2.331, 7.787, 21.954], [2.332, 0.786, 21.957], [0.689, 1.183, 17.908], [6.466, 2.528, 22.249], [7.511, 2.38, 18.037], [1.215, 9.536, 22.243], [10.306, 9.508, 15.853], [5.006, 0.944, 19.678], [10.345, 9.536, 23.718], [1.218, 2.535, 22.245], [2.656, 2.535, 23.774], [1.024, 4.228, 18.235], [6.205, 10.326, 14.786], [6.263, 2.642, 19.846], [8.573, 4.171, 17.875], [5.092, 9.531, 23.716], [9.054, 4.28, 23.346], [5.098, 2.531, 23.722], [5.1, 6.035, 23.722], [7.903, 9.532, 23.781], [2.332, 4.284, 21.959], [0.984, 6.084, 20.098], [9.976, 4.233, 19.579], [10.304, 4.281, 21.76], [2.233, 2.492, 18.408], [9.468, 2.887, 14.156], [7.384, 1.026, 14.19], [3.158, 7.089, 14.923], [2.981, 2.89, 14.053], [7.211, 7.913, 14.421], [6.451, 7.746, 18.191], [3.73, 2.504, 19.861], [6.007, 5.001, 18.098], [10.094, 0.744, 16.418], [3.286, 2.113, 13.0], [3.222, 9.761, 17.834], [0.872, 7.283, 17.846], [7.468, 2.949, 13.843], [6.283, 0.626, 18.186], [0.445, 3.597, 14.952], [10.384, 7.721, 16.312], [1.543, 9.652, 15.081], [4.411, 1.843, 12.689], [1.05, 1.088, 15.101], [8.955, 8.066, 17.891], [3.666, 4.143, 18.07]]}, "structure_after_r2SCAN": {"cell_angstrom": [10.5, 10.5, 29.0], "elements": "Si Si O O O O Si Si O Si Si Si O O Si O O O O O Si Si Si O Si Si O O Si Si O Si O O O O O Si Si O O O O O O O O O O O Si O Si O O O Si O O O Si O O O O O O O O Si Si O O O O O Hf Hf Hf O O O Hf O O O O O Hf O Hf O Hf O O O O Hf O O Hf O Hf Hf Hf O O Hf Hf O Hf O O O O O Hf O O O O O Hf Hf Hf O Hf O Hf O O O O O O Hf O O O O O Hf O Hf Ga Ga Ga O O O O O Ga C C O O O O Ga Ga O O O O", "tags": "111011101000100000101010100111110001000011100110010010100101111001100101112111111212122221212121122212221112112222121112212121122211112222221121111111111111111111111", "positions_angstrom": [[1.798, 0.182, 12.197], [7.942, 1.203, 9.166], [2.388, 5.774, 9.526], [2.651, 1.291, 7.215], [0.821, 9.718, 19.954], [8.178, 0.465, 12.737], [5.625, 8.002, 11.209], [8.625, 1.405, 6.105], [2.629, 9.888, 16.645], [2.862, 2.906, 7.145], [1.826, 6.92, 8.498], [10.411, 3.842, 6.056], [5.432, 6.522, 11.874], [6.499, 3.457, 7.379], [7.624, 4.631, 7.423], [4.256, 3.054, 6.224], [7.015, 5.874, 6.599], [8.949, 10.359, 5.683], [5.713, 9.068, 12.426], [7.37, 8.236, 5.557], [9.403, 1.04, 11.868], [3.783, 0.12, 7.252], [3.62, 4.692, 9.717], [3.461, 9.398, 6.221], [5.823, 9.04, 14.056], [7.291, 8.768, 8.763], [8.755, 1.414, 7.748], [7.858, 5.606, 13.539], [7.616, 6.631, 14.765], [6.726, 4.071, 9.867], [9.775, 2.539, 12.358], [4.305, 5.514, 12.506], [2.096, 7.242, 5.352], [6.136, 8.044, 7.873], [7.091, 1.838, 5.619], [2.521, 2.932, 16.343], [9.135, 4.276, 6.968], [0.604, 6.722, 5.839], [6.324, 7.329, 6.41], [3.176, 3.6, 8.604], [2.412, 9.928, 13.468], [0.201, 0.078, 12.102], [6.996, 2.458, 9.632], [7.843, 4.937, 8.986], [9.776, 2.42, 5.473], [6.963, 8.094, 10.244], [1.702, 8.295, 9.335], [1.421, 3.504, 6.638], [3.222, 7.095, 7.675], [6.976, 4.269, 11.447], [3.409, 7.758, 6.197], [8.639, 8.682, 7.804], [6.867, 4.397, 13.024], [4.869, 7.239, 5.688], [4.213, 8.168, 10.427], [10.0, 7.893, 5.574], [8.78, 8.806, 6.156], [2.507, 10.158, 10.89], [7.026, 10.352, 9.011], [5.262, 4.716, 9.473], [1.692, 2.748, 14.987], [5.322, 4.651, 13.551], [8.909, 6.689, 15.811], [5.224, 0.85, 7.028], [3.758, 9.966, 8.713], [2.159, 1.799, 12.301], [3.641, 4.561, 11.359], [0.204, 5.249, 5.219], [0.657, 6.54, 7.457], [3.044, 9.106, 9.841], [5.748, 2.313, 6.507], [9.083, 0.992, 10.28], [3.176, 6.171, 13.398], [3.607, 8.929, 18.4], [7.836, 2.736, 23.68], [4.563, 8.375, 14.789], [7.75, 6.317, 17.713], [4.85, 4.566, 19.582], [5.013, 7.834, 19.568], [8.878, 2.645, 19.595], [8.706, 0.79, 17.786], [2.586, 6.24, 23.673], [10.216, 7.986, 19.498], [10.278, 2.738, 23.622], [3.624, 6.353, 19.501], [7.838, 6.234, 23.675], [2.58, 9.739, 23.677], [10.232, 7.991, 21.666], [8.983, 7.988, 23.252], [1.39, 7.904, 15.069], [6.396, 9.735, 22.152], [0.906, 2.654, 20.028], [8.984, 0.985, 23.254], [8.91, 6.259, 19.432], [7.509, 4.482, 21.863], [5.933, 9.719, 20.011], [8.758, 9.753, 19.914], [3.73, 0.987, 23.253], [4.982, 0.986, 21.668], [7.511, 0.983, 21.866], [4.974, 4.676, 16.321], [4.983, 7.985, 21.666], [3.73, 7.988, 23.25], [3.732, 4.488, 23.254], [10.086, 0.938, 19.546], [3.316, 0.629, 18.361], [6.547, 5.961, 15.805], [1.147, 6.24, 22.146], [7.488, 9.682, 18.44], [6.111, 6.231, 20.145], [6.396, 6.234, 22.151], [7.51, 7.987, 21.864], [4.982, 4.486, 21.669], [10.234, 0.987, 21.667], [8.757, 1.813, 15.376], [10.279, 6.24, 23.62], [2.212, 6.034, 18.097], [6.061, 3.072, 16.568], [3.355, 6.186, 16.355], [2.26, 7.991, 21.858], [2.261, 0.99, 21.861], [0.646, 1.376, 17.817], [6.395, 2.733, 22.153], [7.471, 2.566, 17.934], [1.144, 9.74, 22.147], [10.26, 9.68, 15.776], [4.955, 1.148, 19.582], [10.274, 9.74, 23.622], [1.147, 2.739, 22.149], [2.585, 2.739, 23.678], [0.971, 4.425, 18.143], [6.134, 10.505, 14.7], [6.207, 2.844, 19.746], [8.517, 4.374, 17.795], [5.021, 9.735, 23.62], [8.983, 4.484, 23.25], [5.027, 2.735, 23.626], [5.029, 6.239, 23.626], [7.832, 9.736, 23.685], [2.261, 4.489, 21.863], [0.926, 6.284, 20.006], [9.92, 4.435, 19.474], [10.233, 4.485, 21.664], [2.185, 2.688, 18.307], [9.451, 3.01, 14.051], [7.337, 1.198, 14.139], [3.114, 7.271, 14.831], [2.985, 2.97, 13.954], [7.172, 8.101, 14.354], [6.401, 7.937, 18.113], [3.677, 2.698, 19.773], [5.943, 5.208, 17.999], [10.062, 0.912, 16.335], [3.281, 2.213, 12.889], [3.163, 9.948, 17.753], [0.815, 7.462, 17.747], [7.458, 3.101, 13.798], [6.242, 0.83, 18.102], [0.436, 3.753, 14.791], [10.335, 7.893, 16.21], [1.496, 9.814, 14.997], [4.404, 1.964, 12.548], [1.02, 1.246, 15.021], [8.904, 8.257, 17.804], [3.606, 4.331, 17.981]]}, "run_times": ["melt and quench of 2 cells with the learned potential PET-MAD, 64 runs (165 atoms): 2,053 to 5,381 s each on 4 vCPUs (AMD EPYC, Intel Xeon).", "r²SCAN relaxation, 126 runs (165 atoms): 139 to 1,157 s each on 16 vCPUs (AMD EPYC, Intel Xeon).", "HSE06 single point, 4 runs (165 atoms): 400 to 751 s each on 16 vCPUs (AMD EPYC, Intel Xeon)."]}